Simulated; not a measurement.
{"formula": "Hf", "space_group": "P6/mmm", "property": "dilute substitutional solute", "of": {"solute": "Cu"}, "method": {"name": "r²SCAN supercell, relaxed in a fixed cell and corrected for its strain", "program": "dft", "known_error": "In pure non-magnetic metals, plain r²SCAN missed 22 measured heats of solution by 0.13 eV on average and up to 0.5, 32 changes of volume by 0.6 Å³ and up to 3.8, with transition metals' the worst, and 18 bindings with a vacancy by 0.07 eV and up to 0.2, and all three heats at saturation were 0.3 to 0.7 eV too high."}, "notes": ["One atom of Cu took the place of one of Hf in a supercell of 48 atoms that repeats every 9.9 Å, and the atoms were relaxed in the fixed cell. Each of two unlike sites was calculated.", "An element's sites are numbered in the order in which the structure lists them.", "The values leave out spin–orbit coupling."], "structure": {"cell": {"a": 4.974, "c": 3.089}, "sites": [["Hf", "1a", 0, 0, 0], ["Hf", "2d", "1/3", "2/3", 0.5]], "relaxed_in": "r²SCAN", "starting_structure": "a calculated one from the Open Quantum Materials Database"}, "values": {"replaces": "Hf", "site": ["Hf", "2d", "1/3", "2/3", 0.5], "heat_of_solution_from_its_element_eV": 0.41, "the_same_with_the_replaced_atom_put_in_its_reference_form_eV": 0.37, "heat_of_solution_at_saturation_eV": null, "change_of_volume_Å3_per_solute_atom": -8.1}, "ground_state": {"method": "r²SCAN", "program": "dft", "energy_above_hull_meV_per_atom": 34, "magnetic_order": "none"}, "notes_on_the_results": {"notes": ["Its heat of solution on Hf2 is 0.41 eV, counted from fcc Cu (space group Fm-3m). The heat would be 1.75 eV on Hf1. At saturation the heat on Hf2 is 0.87 eV, with a chemical potential, counted from the element at 0 K, of −0.46 eV for Cu, in equilibrium with elemental Hf and solid Hf₂Cu from the Materials Project. The higher the heat at saturation, the less dissolves. The host lies 34 meV per atom above the reference form of its element. The replaced atom is counted as joining the host itself, but the solute's chemical potential at saturation is the one beside that form, so where a compound sets it, that heat is lower than it would be beside the host. The heat at saturation isn't settled for this form of the host, and is only for information.", "With the Cu on Hf2, relaxing moves the nearest atoms: 11 Hf by between 0.18 Å inwards and 0.01 Å outwards. The Cu stays on the site, and as nearest neighbours has 11 Hf at 2.69 to 3.27 Å. By the cell's stress and the host's bulk modulus, each atom of Cu would shrink the crystal by 8.1 Å³, or 37% of a mean atom's volume. For the fixed cell's strain, 0.01 eV has been taken off its energy there. The Cu has next to no moment.", "On Hf1 the Cu would change the volume by −11.5 Å³, and has 14 Hf at 3.07 to 3.24 Å.", "No site between the atoms was calculated. Each cell was relaxed again after the Cu had been pushed 0.3 Å off its place, so that no symmetry could hold it. That gained no more than 0.02 eV. A lower form may still have been missed. Zero-point motion and the entropy of vibrations are left out.", "The remaining notes are on the crystal's structure and ground state.", "Another structure of this formula, a measured one (COD 1539076) in space group P6_3/mmc, lies 34 meV per atom below the crystal."]}, "run_times": {"this_property": ["Choice of a supercell: 5 s on 16 vCPUs (AMD EPYC).", "r²SCAN single point (3 atoms, 2,880 k-points): 15 s on 4 vCPUs (AMD EPYC).", "r²SCAN single point, 2 runs (3 atoms, 2,880 k-points): 10 s each on 4 vCPUs (AMD EPYC).", "r²SCAN single point, 4 runs (48 atoms): from 53 s (3×3×3 k-mesh, spin-polarised) to 3.4 min (180 k-points) on 16 vCPUs (AMD EPYC), summing to 9.1 min.", "r²SCAN relaxation in a fixed cell, 6 runs (48 atoms, 3×3×3 k-mesh): from 31 s (4 steps) to 4.2 min (6 steps) on 16 vCPUs (AMD EPYC), summing to 12 min.", "Together these used 5.6 vCPU-hours.", "Its runs, timed or not, include those on the perfect crystal, but not any shared ones behind its elements' energies and its competing phases."]}}